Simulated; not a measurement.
{"formula": "Ca2Ni15Cu2", "space_group": "R-3m", "property": "magnetic ground state among collinear orders", "method": {"name": "r²SCAN", "program": "dft", "known_error": "On metals of V to Ni other than oxides and halides in our tests, it told rightly whether a magnet has a net moment or is an antiferromagnet in 82 of 96, made strong magnets' net moments 14% too large on average, and gave moments to 13 of 22 that have no magnetic order. Its competing phases and elements may have used any of our builds. Put on one zero, their energies agreed within 0.13 meV per atom in nine of ten, but about one magnetic run in fifty ended in another state."}, "notes": ["The moments are spins alone, and a site's is that within a sphere whose radius is about 0.4 of its atom's shortest bond.", "A label such as Ni1 counts that element's sites, in the structure's order.", "Moments that are too large can reverse the polarisation's sign, as they do in iron.", "In our tests r²SCAN made most magnetic metals' net moments too large, a few by over half. A weak moment can be several times too large, and even a large one may not be real."], "caution": "Some of these results are doubtful; see the notes after them.", "values": {"magnetic_order": "ferromagnetic", "kind_of_order_is_decided_in_this_method": true, "net_moment_μB_per_formula_unit": 8.48, "magnetisation_T": 0.42, "site_moments_μB": {"Ca": -0.05, "Ni1": 0.61, "Ni2": 0.69, "Ni3": 0.63}, "spin_polarisation_at_fermi_level_percent": -68, "list_of_orders": [{"order": "parallel spins", "energy_meV_per_magnetic_atom": 0}, {"order": "spins opposed in half of the Ni1–Ni2 pairs at 2.34 Å and all of the Ni3–Ni3 pairs at 3.66 Å (0.3 to 0.6 μB on Ni)", "energy_meV_per_magnetic_atom": 40}, {"order": "spins opposed in all of the Ni3–Ni3 pairs at 3.66 Å (0.6 μB on only 3/5 of the Ni)", "energy_meV_per_magnetic_atom": 41}]}, "structure": {"cell": {"a": 8.285, "c": 11.921}, "sites": [["Ca", "6c", 0, 0, 0.344], ["Ni", "9d", 0.5, 0, 0.5], ["Ni", "18f", 0.2913, 0, 0], ["Ni", "18h", 0.1653, 0.8347, 0.1797], ["Cu", "6c", 0, 0, 0.0993]], "relaxed_in": "r²SCAN", "starting_structure": "a calculated one from the Alexandria database"}, "ground_state": {"method": "r²SCAN", "program": "dft", "energy_above_hull_meV_per_atom": 19}, "notes_on_the_results": {"notes": ["By their coarse meshes of k-points, the list's energies can be several meV off.", "The polarisation is averaged over about 0.1 eV, and is negative since it favours the minority spin.", "This is the lowest state found from 12 collinear starts. The list's distances and energies, per Ni, are from rougher runs with fewer k-points, on the structure relaxed from parallel spins. With the two compared states relaxed and with the full k-points, the best other state lies 39 meV per Ni higher. The list leaves out the state without moments, which lies at +55."]}}